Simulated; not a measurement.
{"material": "Re₂P on GaN(10-10)", "family": "contacts to nitride semiconductors", "design": {"semiconductor": "GaN", "face": "(10-10)", "contact": "Re2P"}, "name": "Re₂P on GaN(10-10)", "semiconductor": "GaN", "semiconductor_face": "(10-10)", "contact": "Re2P", "contact_structure": "relaxed from COD 9009204", "contact_space_group": "Pnma", "spin": "none, so any magnetic order is left out", "terminating_element": null, "segregated_element": null, "method": "Periodic cells of alternating semiconductor and contact, each with two interfaces and its own orientation of the contact, which takes the strain. The learned potential PET-MAD chose each cell's endings and arrangement. Our DFT code then relaxed all but the semiconductor's middle in r²SCAN (PAW, 480 eV). A barrier joins r²SCAN's Fermi level to the bulk's HSE06 band edges through the electrostatic potential in that middle, with spin–orbit coupling in the valence edge. It and the interface energy are means of the cell's two interfaces. The interface energy is against the bulk semiconductor and the strained contact, whose strain energy is the learned potential's, at the chemical potentials given, which are in the middle of any range that is left free, and against the pure element for any added atoms. That with no reservoir has each cell at the potentials that favour it least, of those that the two crystals allow. A relaxation has settled once its forces are under 0.12 eV/Å and the next step promises under 0.03 eV, or once they are under 0.35 eV/Å and two steps have gained under 0.03 eV.", "check_against_measurements": {"summary": "This method failed its comparison with measurements on such contacts. Against published electron barriers of 13 contacts on GaN and AlN, it was 1.16 eV off (root mean square), though studies of n-type and p-type layers differ by more than that among themselves. Within one study, the difference between two contacts was 1.00 eV off, which is worse than the 0.42 eV of predicting none. AlGaN₂, BN, most compounds and interface energies are unchecked. That comparison came before the search was made to favour stoichiometric faces, and a rerun of most of its cases was still worse than predicting none. The calculated gaps of GaN and AlN are 3.15 and 5.61 eV, against a measured 3.43 (Liu et al., MRS Proceedings) and 6.02 (Physical Review B 82, 075208, 2010). So these values are this method's, and aren't known to be a real contact's.", "properties": {}}, "notes": ["with one cell, the barrier is that of the arrangement found, and another search could give a different one", "every interface is clean and at 0 K; the search lets the outer 3 to 4 Å of each crystal mix, which for a reactive metal can take up most or all of the contact, as that may be only 11 Å thick", "the search is short and can miss the lowest arrangement, and the barriers have no image lowering or band bending", "the k-mesh is shifted to leave out the zone's centre, so states at a band's very edge aren't sampled; a negative barrier means that the Fermi level lies in the band, and its size is rough", "VASP supplied the band edges' small steps from the k-mesh to the true extrema, and the spin–orbit shift", "in choosing the cells, any more or less N than a stoichiometric face has was priced at whichever end of the semiconductor's range of chemical potentials favours it least"], "caution": "Some of these results are doubtful; see the notes after them.", "electron_barrier_eV": 0.53, "hole_barrier_eV": 2.62, "hse06_band_gap_eV": 3.15, "interface_energy_J_per_m2": 1.94, "interface_energy_with_no_reservoir_J_per_m2": 2.22, "values_are": "means over the cells", "cells_without_a_result": 0, "barrier_standard_error_eV": 0.31, "barrier_standard_error_is": "from the difference between a cell's two interfaces", "chemical_potentials_against_the_elements_eV": {"Ga": -0.65, "N": -0.65, "Re": -0.23, "P": -0.46}, "cells": [{"contact_face": "(001)", "contact_strains_percent": [4.6, -2.7], "area_angstrom2": 33.1, "formula": "Ga32N32P13Re21", "electron_barrier_eV": 0.53, "hole_barrier_eV": 2.62, "interface_energy_J_per_m2": 1.94, "rough_electron_barriers_at_the_semiconductors_upper_and_lower_faces_from_the_field_in_its_middle_eV": [0.22, 0.84], "k_mesh": [6, 6, 1], "largest_force_eV_per_angstrom": 0.075, "relaxation_settled": true, "thickest_mixed_layer_angstrom": 0.0, "contact_atoms": 34, "contact_atoms_over_3.6_angstrom_from_the_semiconductors": 24, "structure_from_the_learned_potential": {"lattice_angstrom": [[3.188, 5.194, 0.0], [-3.188, 5.194, 0.0], [-0.749, -3.719, 36.931]], "species": ["Re", "Re", "Re", "Re", "P", "Re", "P", "Ga", "N", "N", "Ga", "Ga", "N", "N", "Ga", "N", "Ga", "Ga", "N", "N", "N", "Ga", "Ga", "Ga", "N", "Ga", "N", "Ga", "N", "Ga", "N", "Ga", "N", "Ga", "N", "Ga", "N", "Ga", "N", "Ga", "N", "Ga", "N", "Ga", "N", "Ga", "N", "Ga", "N", "Ga", "N", "Ga", "N", "Ga", "N", "Ga", "Ga", "N", "N", "Ga", "N", "Ga", "N", "Ga", "N", "N", "Ga", "Ga", "N", "N", "Ga", "P", "P", "P", "Re", "Re", "Re", "Re", "P", "P", "Re", "Re", "Re", "Re", "P", "P", "Re", "Re", "Re", "Re", "P", "P", "Re", "Re", "Re", "Re", "P", "P"], "cartesian_positions_angstrom": [[1.061, 4.017, -13.96], [-0.488, 1.506, -13.882], [0.289, 7.843, -13.149], [-1.246, 5.323, -12.978], [1.064, 5.726, -12.293], [1.282, 2.392, -11.924], [-1.042, 3.254, -11.815], [-1.609, 5.333, -10.246], [-1.541, 3.288, -10.107], [1.565, 3.188, -10.101], [1.564, 5.18, -10.086], [0.025, 7.783, -9.233], [-0.021, 0.62, -9.212], [-0.024, 5.837, -9.189], [-0.018, 2.574, -9.111], [0.011, 8.418, -7.39], [0.003, 10.367, -7.348], [-0.015, 5.199, -7.344], [-0.001, 3.241, -7.326], [1.593, 5.826, -6.449], [-1.604, 5.834, -6.441], [-1.582, 7.789, -6.431], [1.589, 7.781, -6.421], [1.595, 5.195, -4.592], [1.598, 3.239, -4.607], [-1.595, 5.196, -4.589], [-1.597, 3.239, -4.603], [0.0, 2.599, -3.682], [0.0, 0.642, -3.682], [0.0, 7.792, -3.682], [0.0, 5.836, -3.682], [0.0, 0.002, -1.841], [0.0, 8.433, -1.841], [0.0, 5.196, -1.841], [0.0, 3.239, -1.841], [1.594, 2.599, -0.92], [-1.594, 5.836, -0.92], [-1.594, 2.599, -0.92], [1.594, 5.836, -0.92], [-1.594, 5.196, 0.92], [-1.594, 3.239, 0.92], [1.594, 5.196, 0.92], [1.594, 3.239, 0.92], [0.0, 7.792, 1.841], [0.0, 5.836, 1.841], [0.0, 2.599, 1.841], [0.0, 0.642, 1.841], [0.0, 5.196, 3.682], [0.0, 3.239, 3.682], [0.0, 0.002, 3.682], [0.0, 8.433, 3.682], [-1.593, 2.6, 4.585], [1.598, 5.838, 4.614], [1.592, 2.598, 4.579], [-1.597, 5.835, 4.617], [1.605, 5.192, 6.431], [-1.598, 5.188, 6.436], [1.584, 3.239, 6.431], [-1.592, 3.235, 6.443], [-0.014, 7.794, 7.317], [0.009, 5.835, 7.359], [0.004, 2.587, 7.334], [0.001, 0.637, 7.414], [0.005, 5.17, 9.147], [-0.024, 8.441, 9.144], [-0.013, 3.219, 9.2], [0.022, 10.38, 9.244], [1.562, 7.816, 10.069], [-1.521, 5.863, 10.113], [1.551, 5.778, 10.22], [1.589, 2.771, 10.206], [-1.279, 6.028, 11.806], [1.467, 5.21, 11.928], [1.036, 8.516, 12.184], [-1.244, 8.134, 12.807], [-2.956, 5.435, 13.162], [-0.477, 4.329, 13.648], [1.049, 6.797, 13.792], [-0.022, 2.257, 14.598], [1.449, 4.837, 15.009], [0.376, 8.968, 15.212], [-1.212, 6.401, 15.22], [-0.414, 4.146, 16.494], [1.218, 6.766, 16.535], [1.677, 3.098, 16.896], [0.103, 0.538, 16.91], [0.446, 8.909, 17.991], [-1.115, 6.308, 17.995], [1.274, 4.995, 18.767], [-0.356, 2.443, 18.757], [-0.686, 4.438, 19.922], [0.886, 6.99, 19.883], [-1.21, 8.04, 20.226], [-2.778, 5.477, 20.197], [1.22, 5.075, 21.528], [-0.416, 2.484, 21.568], [0.66, 8.734, 21.745], [-0.656, 6.071, 22.404]]}, "structure_relaxed_in_r2scan": {"lattice_angstrom": [[3.188, 5.194, 0.0], [-3.188, 5.194, 0.0], [-0.812, -3.696, 36.92]], "species": ["Re", "Re", "Re", "Re", "P", "Re", "P", "Ga", "N", "N", "Ga", "Ga", "N", "N", "Ga", "N", "Ga", "Ga", "N", "N", "N", "Ga", "Ga", "Ga", "N", "Ga", "N", "Ga", "N", "Ga", "N", "Ga", "N", "Ga", "N", "Ga", "N", "Ga", "N", "Ga", "N", "Ga", "N", "Ga", "N", "Ga", "N", "Ga", "N", "Ga", "N", "Ga", "N", "Ga", "N", "Ga", "Ga", "N", "N", "Ga", "N", "Ga", "N", "Ga", "N", "N", "Ga", "Ga", "N", "N", "Ga", "P", "P", "P", "Re", "Re", "Re", "Re", "P", "P", "Re", "Re", "Re", "Re", "P", "P", "Re", "Re", "Re", "Re", "P", "P", "Re", "Re", "Re", "Re", "P", "P"], "cartesian_positions_angstrom": [[1.078, 4.056, -13.95], [-0.496, 1.464, -13.905], [0.346, 7.933, -13.195], [-1.232, 5.353, -12.981], [1.011, 5.816, -12.278], [1.309, 2.439, -11.956], [-1.029, 3.284, -11.81], [-1.615, 5.339, -10.255], [-1.528, 3.328, -10.081], [1.574, 3.188, -10.073], [1.554, 5.192, -10.109], [0.038, 7.795, -9.243], [-0.033, 0.64, -9.204], [-0.026, 5.854, -9.175], [-0.01, 2.592, -9.122], [0.012, 8.429, -7.376], [-0.001, 10.379, -7.367], [-0.018, 5.206, -7.359], [-0.001, 3.248, -7.312], [1.59, 5.832, -6.439], [-1.606, 5.84, -6.432], [-1.582, 7.794, -6.439], [1.588, 7.787, -6.429], [1.594, 5.195, -4.605], [1.598, 3.24, -4.594], [-1.596, 5.196, -4.602], [-1.596, 3.24, -4.59], [0.0, 2.599, -3.682], [0.0, 0.642, -3.682], [0.0, 7.792, -3.682], [0.0, 5.836, -3.682], [0.0, 0.002, -1.841], [0.0, 8.433, -1.841], [0.0, 5.196, -1.841], [0.0, 3.239, -1.841], [1.594, 2.599, -0.92], [-1.594, 5.836, -0.92], [-1.594, 2.599, -0.92], [1.594, 5.836, -0.92], [-1.594, 5.196, 0.92], [-1.594, 3.239, 0.92], [1.594, 5.196, 0.92], [1.594, 3.239, 0.92], [0.0, 7.792, 1.841], [0.0, 5.836, 1.841], [0.0, 2.599, 1.841], [0.0, 0.642, 1.841], [0.0, 5.196, 3.682], [0.0, 3.239, 3.682], [0.0, 0.002, 3.682], [0.0, 8.433, 3.682], [-1.593, 2.599, 4.596], [1.598, 5.836, 4.604], [1.592, 2.596, 4.591], [-1.597, 5.833, 4.61], [1.601, 5.19, 6.44], [-1.602, 5.187, 6.449], [1.583, 3.236, 6.423], [-1.595, 3.234, 6.434], [-0.016, 7.796, 7.337], [0.007, 5.835, 7.35], [0.002, 2.588, 7.353], [-0.006, 0.636, 7.403], [-0.001, 5.17, 9.16], [-0.021, 8.447, 9.14], [-0.014, 3.226, 9.186], [0.011, 10.38, 9.259], [1.568, 7.815, 10.093], [-1.536, 5.882, 10.072], [1.54, 5.78, 10.217], [1.592, 2.764, 10.222], [-1.298, 5.986, 11.796], [1.493, 5.188, 11.942], [1.042, 8.529, 12.189], [-1.219, 8.121, 12.783], [-2.95, 5.434, 13.166], [-0.446, 4.398, 13.606], [1.055, 6.817, 13.819], [-0.004, 2.313, 14.556], [1.464, 4.859, 15.02], [0.385, 8.984, 15.236], [-1.228, 6.412, 15.194], [-0.357, 4.171, 16.516], [1.211, 6.76, 16.56], [1.714, 3.096, 16.902], [0.118, 0.546, 16.882], [0.484, 8.937, 18.017], [-1.107, 6.293, 18.006], [1.277, 4.993, 18.749], [-0.313, 2.432, 18.721], [-0.684, 4.417, 19.875], [0.932, 6.993, 19.859], [-1.158, 8.041, 20.229], [-2.748, 5.487, 20.216], [1.199, 5.062, 21.545], [-0.451, 2.52, 21.522], [0.653, 8.733, 21.846], [-0.825, 6.114, 22.073]]}}], "notes_on_the_results": {"notes": ["at electron barriers under 0.29 eV the Fermi level is inside r²SCAN's own conduction band, whose electrons may hold the barrier up", "the search could add or remove atoms at the chemical potentials given, as if from a reservoir, and the interface energy includes what that gained; had the two crystals been their only source, with pure elements left over, the same cells would give 2.22 J/m², or less if those elements reacted in turn"]}, "run_times": ["structure search with the learned potential PET-MAD (98 atoms): 592 s on 16 vCPUs (AMD EPYC).", "r²SCAN relaxation in our DFT code (98 atoms): 212 s on 16 vCPUs (AMD EPYC).", "r²SCAN single point in our DFT code (98 atoms): 568 s on 16 vCPUs (AMD EPYC)."]}